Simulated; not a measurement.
{"formula": "LaNi2SnGe", "space_group": "P4/nmm", "property": "Bader charges", "method": {"name": "r²SCAN, with Bader's analysis of the density", "program": "our DFT code", "known_error": "In our tests on over 100 crystals, our DFT code's and VASP's mean charges of an element differed by 0.01 e in the median, and by about 0.3 e at most, in perchlorates, where our DFT code's match a calculation with all the electrons."}, "notes": ["Sites are numbered by element in the order of the structure's list, and are given only where an element's atoms differ by 0.05 e or more.", "A Bader charge is not an oxidation state: in a salt it's usually smaller, and in an alloy it also counts how the atoms share the space.", "Our own script averages the atoms' charges, and gives any maximum of the density on a bond between two like atoms of a non-metal or metalloid to those atoms.", "Electrons between the atoms, as in an electride, count as an atom's unless the density has a maximum there.", "The values leave out spin–orbit coupling."], "structure": {"origin_choice": 2, "cell": {"a": 4.297, "c": 10.053}, "sites": [["La", "2c", 0.25, 0.25, 0.2291], ["Ni", "2a", 0.75, 0.25, 0], ["Ni", "2c", 0.25, 0.25, 0.6469], ["Sn", "2b", 0.75, 0.25, 0.5], ["Ge", "2c", 0.25, 0.25, 0.8844]], "relaxed_in": "r²SCAN", "starting_structure": "a calculated one from the Open Quantum Materials Database"}, "values": {"mean_charges_e": {"La": 1.54, "Ni": -0.49, "Sn": -0.07, "Ge": -0.49}, "charges_of_unlike_sites_e": {"Ni1": -0.35, "Ni2": -0.64}, "mean_basin_volumes_Å3": {"La": 21.2, "Ni": 15.5, "Sn": 21.7, "Ge": 18.9}}, "ground_state": {"method": "r²SCAN", "program": "our DFT code", "energy_above_hull_meV_per_atom": 0, "magnetic_order": "none"}, "run_times": {"this_property": ["Our DFT code, r²SCAN single point with Bader charges (10 atoms, 486 k-points): 27 s on 4 vCPUs (AMD EPYC)."]}}